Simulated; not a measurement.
{"formula": "Ba2ScAg3Sb4", "space_group": "P-4m2", "property": "magnetic ground state among collinear orders", "method": {"name": "r²SCAN+rVV10", "program": "dft", "known_error": "On metals with no moment on V to Ni or in an f shell in our tests, it told rightly whether a magnet has a net moment or is an antiferromagnet in 4 of 7, gave moments to 7 of 18 that have no magnetic order, and made weak magnets' moments several times too large. Its competing phases and elements may have used any of our builds. Put on one zero, their energies agreed within 0.13 meV per atom in nine of ten, but about one magnetic run in fifty ended in another state."}, "notes": ["The moments are spins alone, and a site's is that within a sphere whose radius is about 0.4 of its atom's shortest bond.", "The values with spin–orbit coupling rest on a further run, with no atom moved and the spins started along c. All the others leave it out.", "The polarisation is averaged over about 0.1 eV."], "caution": "Some of these results are doubtful; see the notes after them.", "structure": {"cell": {"a": 4.886, "c": 11.606}, "sites": [["Ba", "2g", 0, 0.5, 0.2699], ["Sc", "1a", 0, 0, 0], ["Ag", "1b", 0.5, 0.5, 0], ["Ag", "2g", 0, 0.5, 0.6257], ["Sb", "1c", 0.5, 0.5, 0.5], ["Sb", "1d", 0, 0, 0.5], ["Sb", "2g", 0, 0.5, 0.8646]], "relaxed_in": "r²SCAN+rVV10", "starting_structure": "a calculated one from the Alexandria database"}, "values": {"magnetic_order": "ferromagnetic", "kind_of_order_is_decided_in_this_method": false, "net_moment_μB_per_formula_unit": 0.45, "magnetisation_T": 0.019, "site_moments_μB": {"Sc": 0.23}, "spin_polarisation_at_fermi_level_percent": 38, "with_spin_orbit": {"sizes_of_spin_moments_μB": {"Sc": 0.26}, "net_spin_moment_μB_per_formula_unit": 0.55}, "without_it_on_the_same_k_points": {"sizes_of_spin_moments_μB": {"Sc": 0.26}, "net_spin_moment_μB_per_formula_unit": 0.55}, "list_of_orders": [{"order": "parallel spins", "energy_meV_per_magnetic_atom": 0}, {"order": "spins opposed in all of the Sc–Sc pairs at 11.61 Å", "energy_meV_per_magnetic_atom": 3.6}, {"order": "no moments", "energy_meV_per_magnetic_atom": 5.9}]}, "ground_state": {"method": "r²SCAN+rVV10", "program": "dft", "energy_above_hull_meV_per_atom": 94}, "notes_on_the_results": {"notes": ["By their coarse meshes of k-points, the list's energies can be several meV off.", "The magnetic order is undecided, since the lowest states are too close to rank with confidence. One of them has opposed spins and no net moment, and the values are for another. DFT often gives a metal weak moments that the real one lacks, so this one's may not be real.", "This is the lowest state found from seven collinear starts. The list's distances and energies, per Sc, are from rougher runs with fewer k-points, on the structure relaxed from parallel spins. With the full k-points, and relaxed only where that promised a gain, the best other state lies 0.8 meV per Sc higher."]}}